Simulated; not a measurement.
{"formula": "CsMoO3(IO3)", "space_group": "Pna2_1", "property": "large polarons", "method": {"name": "r²SCAN, by Fröhlich's model and Feynman's solution of it, from the band masses, the Born charges and the vibrations at Γ", "program": "dft", "known_error": "In our tests on six simple semiconductors and halides, the electrons' coupling lay within 20% of the value that follows from measurements in five (listed by Devreese, arXiv:cond-mat/0004497) and was half of it in CuCl (whose measured phonon we took from memory), and holes, edges of d or f bands and compounds of Pb, Bi or Po weren't tested."}, "notes": ["Spin–orbit coupling is left out. Where an edge is made of the levels of I, other than s levels, it can change that carrier's mass severalfold, and the other values change with the mass.", "Masses are in electron masses, at the polar phonons' energy from each band edge, and α is the Fröhlich coupling. The model leaves out short-range forces, which can trap a carrier whatever its α.", "The remaining notes are on the crystal's structure and ground state.", "The gap in r²SCAN is typically 20 to 30% too narrow, by our tests."], "values": {"electron_frohlich_coupling": 6.13, "electron_polaron_binding_meV": null, "electron_polaron_mass_m_e": null, "hole_frohlich_coupling": 6.13, "hole_polaron_binding_meV": null, "hole_polaron_mass_m_e": null, "mean_longitudinal_polar_phonon_meV": 48}, "structure": {"cell": {"a": 7.926, "b": 10.492, "c": 7.44}, "sites": [["Cs", "4a", 0.0151, 0.1225, 0], ["Mo", "4a", 0.0063, 0.4718, 0.2302], ["I", "4a", 0.2255, 0.7393, 0.0571], ["O", "4a", 0.0569, 0.51, 0.9683], ["O", "4a", 0.0727, 0.1582, 0.5457], ["O", "4a", 0.1385, 0.6425, 0.671], ["O", "4a", 0.1399, 0.6546, 0.2544], ["O", "4a", 0.1896, 0.3862, 0.2619], ["O", "4a", 0.2165, 0.3835, 0.6767]], "relaxed_in": "r²SCAN", "starting_structure": "a measured one from the Crystallography Open Database"}, "ground_state": {"method": "r²SCAN", "program": "dft", "energy_above_hull_meV_per_atom": 0, "magnetic_order": "none"}, "notes_on_the_results": {"notes": ["ε∞ is 3.78 and ε₀ is 12.7, and 1/ε∞ − 1/ε₀, as a mean over directions, is 0.182. The longitudinal polar modes that screen most lie between 14 and 111 meV. One mean stands for them only roughly.", "Electrons, at Γ: the conductivity mass is 2.5, and α uses ⟨√m⟩² = 3.4. Summed over the polar modes, α is 6.13, and with a mean phonon of 46 meV the length √(ħ/2mω) is 4.9 Å. The polaron is bound by 314 meV, and its mass is 45. With the band's anisotropy, the coupling adds to the polaron's mass, to first order, as α = 9.59 would in a round band. By direction and band, the masses run from about 0.80 to 16 or more, so one mass stands for them only roughly. The polaron's binding and mass count as no value, since so strongly coupled a carrier may well trap itself and hop, which a large polaron's model doesn't describe. Many carriers would lie further from the edge than the band was followed, so the conductivity mass and the polaron's mass are rough.", "Holes, at Γ: the conductivity mass is 3.0, and α uses ⟨√m⟩² = 3.4. Summed over the polar modes, α is 6.13, and with a mean phonon of 48 meV the length √(ħ/2mω) is 4.8 Å. The polaron is bound by 331 meV, and its mass is 31. With the band's anisotropy, the coupling adds to the polaron's mass, to first order, as α = 7.68 would in a round band. By direction and band, the masses run from about 1.2 to 8.0 or more, so one mass stands for them only roughly. The polaron's binding and mass count as no value, since so strongly coupled a carrier may well trap itself and hop, which a large polaron's model doesn't describe.", "Each band within 0.12 eV of an edge is calculated out to 0.4 Å⁻¹ from it, and interpolated smoothly between the calculated directions. The conductivity mass is from the carriers' mean squared speed in those bands, by Boltzmann's weights. Their kT is set to two fifths of the phonons' energy, so that a parabolic band's current would be carried at that energy.", "For the coupling and the range of masses, a band is taken as a parabola in each direction, which understates α and the polaron's mass where it flattens further out. Where it doesn't reach the phonons' energy, the parabola is fitted where it comes nearest to that, and is rough. In the coupling, a split-off band counts by its Boltzmann factor at 300 K, or is left out if it's over 0.04 eV away and flat in some direction. A polaron's mass is the conductivity mass times the factor that Feynman's whole solution gives for the ellipsoid that best fits its band."]}, "run_times": {"this_property": ["r²SCAN DFPT Γ-point phonons, permittivity and Born charges with their ground state (36 atoms, 24 k-points, further k-points of its own for the field's response): 6.5 min on 16 vCPUs (Intel Xeon).", "r²SCAN single point with band energies, 4 runs (36 atoms, 3×3×3 k-mesh): from 21 s (bands at 10 k-points) to 62 s (bands at 56 k-points) on 16 vCPUs (Intel Xeon), summing to 2.2 min.", "Together these used 2.3 vCPU-hours."]}}